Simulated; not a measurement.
{"formula": "Ca5(AsO4)3F", "space_group": "P-1", "property": "orbital make-up of the electronic states", "method": {"name": "r²SCAN, with Löwdin's projections of the states", "program": "our DFT code", "known_error": "In our tests on 61 crystals, our DFT code and VASP agreed within 0.05 eV on a centre and 1 point on a share nine times in ten, but another choice of orbitals often changes a share by 10 to 60% of itself, and typically moves a centre by 0.1 eV, or by 0.3 for an early metal's d and 0.7 for a metal's p."}, "notes": ["Our DFT code projects the states on free atoms' orbitals, made orthogonal by Löwdin's method, and our own script averages over energy, so counts and shares are approximate.", "A shell's centre is the mean energy of the middle 80% of its filled states, over all its element's atoms, and its marks are the means around their 10% and 90% points. Its count includes its share of the bonds, so a formally empty shell has one too.", "What a shell has below the lowest energy that is counted, as in the 2s bands of N, O and F, is left out, so its count can be short.", "Energies are from the valence-band top, and states are counted down to −12 eV, or −17 for As 4s. A shell may have gaps between its marks, so its centre is a mean and needn't be a level. Weight in a distant band can pull a mark far out, and the centre too.", "The shares of the highest filled and the lowest empty state are means over any states that are degenerate with them. Those within 0.3 eV can differ, since a flatter band nearby can outweigh that state.", "The empty d shell of Ca is projected on for the shares, and not for the counts.", "The d shell of Ca is wide enough to take in part of the neighbours' states, so its weight in the filled states can be too high.", "The remaining notes are on the crystal's structure and ground state.", "The gap in r²SCAN is typically 20 to 30% too narrow, by our tests."], "caution": "Some of these results are doubtful; see the notes after them.", "values": {"filled_shells": {"As 4s": {"electrons_per_atom": 0.5, "centre_eV": -7.47, "lower_mark_eV": -7.6, "upper_mark_eV": -7.3}, "As 4p": {"electrons_per_atom": 1.2, "centre_eV": -4.06, "lower_mark_eV": -4.5, "upper_mark_eV": -3.0}, "O 2p": {"electrons_per_atom": 5.1, "centre_eV": -1.74, "lower_mark_eV": -4.7, "upper_mark_eV": -0.3}, "F 2p": {"electrons_per_atom": 5.8, "centre_eV": -2.26, "lower_mark_eV": -2.6, "upper_mark_eV": -1.5}}, "shares_within_0.3_eV_of_the_valence_band_top_percent": {"O 2p": 95, "Ca 3d": 2, "F 2p": 1, "the rest": 1}, "shares_within_0.3_eV_of_the_conduction_band_bottom_percent": {"O 2p": 18, "As 4s": 14, "Ca 3d": 1, "As 4p": 1, "the rest": 67}, "shares_of_the_highest_filled_state_percent": {"O 2p": 96, "Ca 3d": 1, "F 2p": 1, "the rest": 1}, "shares_of_the_lowest_empty_state_percent": {"O 2p": 15, "As 4s": 13, "As 4p": 1, "Ca 3d": 1, "the rest": 71}}, "structure": {"cell": {"a": 6.98, "b": 9.558, "c": 9.653, "alpha": 60.55, "beta": 88.09, "gamma": 89}, "sites": [["Ca", "2i", 0.0022, 0.311, 0.3455], ["Ca", "2i", 0.2328, 0.749, 0.2477], ["Ca", "2i", 0.2442, 0.0077, 0.7556], ["Ca", "2i", 0.2665, 0.228, 1.006], ["Ca", "2i", 0.4958, 0.3563, 0.3006], ["As", "2i", 0.2258, 0.6283, 0.9735], ["As", "2i", 0.2631, 0.3891, 0.6303], ["As", "2i", 0.2632, 0.9737, 0.3959], ["O", "2i", 0.0509, 0.7679, 0.8981], ["O", "2i", 0.0515, 0.903, 0.3746], ["O", "2i", 0.0981, 0.2774, 0.7727], ["O", "2i", 0.2188, 0.5186, 0.879], ["O", "2i", 0.2161, 0.5191, 0.1737], ["O", "2i", 0.2116, 0.5877, 0.5324], ["O", "2i", 0.2575, 0.1745, 0.3125], ["O", "2i", 0.2789, 0.3125, 0.5065], ["O", "2i", 0.2956, 0.8757, 0.595], ["O", "2i", 0.4271, 0.9248, 0.2954], ["O", "2i", 0.4364, 0.7278, 0.9141], ["O", "2i", 0.4625, 0.3695, 0.7343], ["F", "2i", 0.2556, 0.9821, 0.0063]], "relaxed_in": "r²SCAN", "starting_structure": "a measured one from the Crystallography Open Database"}, "ground_state": {"method": "r²SCAN", "program": "our DFT code", "energy_above_hull_meV_per_atom": 0, "magnetic_order": "none"}, "notes_on_the_results": {"notes": ["The rest of the states lies in shells that aren't named, such as most elements' outer s, or in no orbital, as between the atoms. At the conduction-band bottom it is so large that the named shells are a poor description. Most metals' empty p shells aren't projected on, so their neighbours' counts and shares take in part of that weight."]}, "run_times": {"this_property": ["Our DFT code, r²SCAN single point with density of states, 2 runs (42 atoms, 36 k-points, 392-point k-mesh for the density of states): 2.3 to 2.6 min each on 16 vCPUs (AMD EPYC).", "Of these, the runs added for the analysis of the shells (methods run: r²SCAN) used 41 vCPU-minutes.", "Of these, the runs added for the analysis of the band edges (methods run: r²SCAN) used 37 vCPU-minutes.", "A calculation may also rest on runs that weren't added for it."]}}